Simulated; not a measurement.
{"formula": "C6H6BFO2", "space_group": "P2_1/c", "property": "electric field gradients and quadrupole couplings", "method": {"name": "r²SCAN+rVV10", "program": "dft", "known_error": "In our tests on 74 crystals, 83 quadrupole couplings of various elements lay typically 10% from the measured ones, and within 25% four times in five, though small ones can be far off."}, "notes": ["The gradients are for atoms at rest. Vzz is the tensor's principal value of largest size. A coupling is the size of eQVzz/h, for the isotope's tabulated quadrupole moment Q (Stone, IAEA, INDC(NDS)-0833, 2021). A site's number counts its element's sites in the structure's order.", "Our tests had no ²H. Where water or a CH₃, NH₃ or NH₄ group turns, a measured coupling is an average, and can be far smaller.", "The remaining notes are on the crystal's structure and ground state.", "In a crystal of molecules, the gap in r²SCAN+rVV10 was typically 35 to 45% narrower than by G₀W₀ in our tests."], "caution": "Some of these results are doubtful; see the notes after them.", "structure": {"cell": {"a": 5.496, "b": 5.002, "c": 21.31, "beta": 87.34}, "sites": [["C", "4e", 0.018, -0.0009, 0.3894], ["C", "4e", 0.0187, 0.1903, 0.3414], ["C", "4e", 0.1536, 0.6837, 0.2043], ["C", "4e", 0.1612, 0.2004, 0.6094], ["C", "4e", 0.3335, 0.4884, 0.2025], ["C", "4e", 0.3321, 0.1988, 0.6548], ["H", "4e", 0.1469, 0.6697, 0.7419], ["H", "4e", 0.1574, 0.1556, 0.8389], ["H", "4e", 0.1682, 0.1459, 0.0735], ["H", "4e", 0.295, 0.1072, 0.9429], ["H", "4e", 0.3912, 0.7239, -0.0005], ["H", "4e", 0.4701, 0.4791, 0.2374], ["B", "4e", 0.2159, -0.0033, 0.4398], ["O", "4e", 0.2614, 0.7387, 0.9695], ["O", "4e", 0.3497, 0.2163, 0.4554], ["F", "4e", 0.4935, 0.6094, 0.3467]], "relaxed_in": "r²SCAN+rVV10", "starting_structure": "a measured one from the Crystallography Open Database"}, "values": {"sites": {"C1": {"Vzz_1e21_V_per_m2": 3.46, "asymmetry": 0.5}, "C2": {"Vzz_1e21_V_per_m2": 2.97, "asymmetry": 0.04}, "C3": {"Vzz_1e21_V_per_m2": 3.01, "asymmetry": 0.11}, "C4": {"Vzz_1e21_V_per_m2": 2.61, "asymmetry": 0.21}, "C5": {"Vzz_1e21_V_per_m2": 2.48, "asymmetry": 0.23}, "C6": {"Vzz_1e21_V_per_m2": -4.53, "asymmetry": 0.87}, "H1": {"Vzz_1e21_V_per_m2": 2.84, "asymmetry": 0.06, "isotope": "2H", "quadrupole_coupling_size_MHz": 0.196, "highest_NQR_line_MHz": 0.15}, "H2": {"Vzz_1e21_V_per_m2": 2.86, "asymmetry": 0.07, "isotope": "2H", "quadrupole_coupling_size_MHz": 0.198, "highest_NQR_line_MHz": 0.152}, "H3": {"Vzz_1e21_V_per_m2": 2.86, "asymmetry": 0.06, "isotope": "2H", "quadrupole_coupling_size_MHz": 0.198, "highest_NQR_line_MHz": 0.151}, "H4": {"Vzz_1e21_V_per_m2": 3.77, "asymmetry": 0.08, "isotope": "2H", "quadrupole_coupling_size_MHz": 0.26, "highest_NQR_line_MHz": 0.2}, "H5": {"Vzz_1e21_V_per_m2": 3.29, "asymmetry": 0.09, "isotope": "2H", "quadrupole_coupling_size_MHz": 0.227, "highest_NQR_line_MHz": 0.176}, "H6": {"Vzz_1e21_V_per_m2": 2.9, "asymmetry": 0.07, "isotope": "2H", "quadrupole_coupling_size_MHz": 0.2, "highest_NQR_line_MHz": 0.154}, "B": {"Vzz_1e21_V_per_m2": 3.07, "asymmetry": 0.41, "Vzz_axis": "at 89° to its shortest bond (to O)", "isotope": "11B", "quadrupole_coupling_size_MHz": 3.02, "highest_NQR_line_MHz": 1.55}, "O1": {"Vzz_1e21_V_per_m2": 9.94, "asymmetry": 0.22, "isotope": "17O", "quadrupole_coupling_size_MHz": 6.15, "highest_NQR_line_MHz": 1.83}, "O2": {"Vzz_1e21_V_per_m2": 11.0, "asymmetry": 0.46, "isotope": "17O", "quadrupole_coupling_size_MHz": 6.8, "highest_NQR_line_MHz": 1.97}, "F": {"Vzz_1e21_V_per_m2": 27.2, "asymmetry": 0.16}}}, "ground_state": {"method": "r²SCAN+rVV10", "program": "dft", "energy_above_hull_meV_per_atom": 225, "magnetic_order": "none"}, "notes_on_the_results": {"notes": ["By Löwdin's projections, B's p orbital along the axis of Vzz holds 0.48 electrons, and the two across it 0.65 each on average. These counts move charge from anions to cations, so they compare only between sites with like neighbours, and to about 0.03 electron. In our tests an imbalance of under 0.2 electron followed the gradient poorly.", "Where the asymmetry is near 1, Vzz's sign and axis say little.", "The remaining notes are on the crystal's structure and ground state.", "Its volume ends 10% smaller than in the measured structure from which it began. The calculation leaves out thermal and zero-point expansion."]}, "run_times": {"this_property": ["r²SCAN+rVV10 single point with electric field gradients (64 atoms, 72 k-points): 19 s on 16 vCPUs (AMD EPYC).", "r²SCAN+rVV10 single point (64 atoms, 72 k-points): 30 s on 16 vCPUs (AMD EPYC).", "Together these used 13 vCPU-minutes."]}}